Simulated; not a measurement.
{"formula": "Ag2CrV2S6", "space_group": "C2/m", "property": "electric field gradients and quadrupole couplings", "method": {"name": "r²SCAN", "program": "dft", "known_error": "In our tests on 74 crystals, none a known magnet or with a U, 83 quadrupole couplings lay typically 10% from the measured ones, but small ones can be far off, and in four salts with nearly degenerate d orbitals Fe's Mössbauer splittings were mostly 1.6 to 3 times too large."}, "notes": ["The gradients are for atoms at rest. Vzz is the tensor's principal value of largest size. A coupling is the size of eQVzz/h, for the isotope's tabulated quadrupole moment Q (Stone, IAEA, INDC(NDS)-0833, 2021). A site's number counts its element's sites in the structure's order.", "The gradients are those of the magnetic state, whose order, uneven filling of the orbitals or slight distortion can give a site a gradient or an asymmetry that the structure's symmetry forbids. Where it makes a site's atoms differ, the largest is given. An NQR line leaves out the hyperfine field of that order, which would split it.", "The remaining notes are on the crystal's structure and ground state.", "r²SCAN can choose the wrong magnetic order, or give one to a crystal that really has none."], "caution": "Some of these results are doubtful; see the notes after them.", "values": {"sites": {"Ag": {"Vzz_1e21_V_per_m2": -20.9, "asymmetry": 0.01}, "Cr": {"Vzz_1e21_V_per_m2": 2.52, "asymmetry": 0.08, "isotope": "53Cr", "quadrupole_coupling_size_MHz": 9.14, "highest_NQR_line_MHz": 4.57}, "V": {"Vzz_1e21_V_per_m2": -4.69, "asymmetry": 0.79, "Vzz_axis": "along c", "isotope": "51V", "quadrupole_coupling_size_MHz": 5.9, "highest_NQR_line_MHz": 1.18}, "S1": {"Vzz_1e21_V_per_m2": 4.7, "asymmetry": 0.59, "isotope": "33S", "quadrupole_coupling_size_MHz": 7.89, "highest_NQR_line_MHz": 4.17}, "S2": {"Vzz_1e21_V_per_m2": -2.78, "asymmetry": 0.98, "isotope": "33S", "quadrupole_coupling_size_MHz": 4.66, "highest_NQR_line_MHz": 2.67}}}, "structure": {"cell": {"a": 5.839, "b": 10.261, "c": 7.54, "beta": 104.27}, "sites": [["Ag", "4g", 0, 0.1646, 0], ["Cr", "2c", 0, 0, 0.5], ["V", "4h", 0, 0.3583, 0.5], ["S", "4i", 0.3922, 0, 0.703], ["S", "8j", 0.1058, 0.1708, 0.3228]], "relaxed_in": "r²SCAN", "starting_structure": "a calculated one from the Alexandria database"}, "ground_state": {"method": "r²SCAN", "program": "dft", "energy_above_hull_meV_per_atom": 34, "magnetic_order": "antiferromagnetic"}, "notes_on_the_results": {"notes": ["By Löwdin's projections, V's d orbitals hold 3.68 electrons, and dxy + dx²−y² − (dxz + dyz)/2 − dz² is −0.27, with z along the axis of Vzz. These counts move charge from anions to cations, so they compare only between sites with like neighbours, and to about 0.03 electron. A positive imbalance makes Vzz more positive, but uneven p orbitals, which aren't counted, often outweigh it.", "Where the asymmetry is near 1, Vzz's sign and axis say little.", "The remaining notes are on the crystal's structure and ground state.", "Calculated moments can open a gap as narrow as this crystal's in one that is really a metal, as r²SCAN's do in TaSe₂, though a real gap may also be wider."]}, "run_times": {"this_property": ["r²SCAN single point with electric field gradients (22 atoms, 240 k-points, spin-polarised): 95 s on 16 vCPUs (AMD EPYC).", "r²SCAN single point (22 atoms, 240 k-points, spin-polarised): 2.4 min on 16 vCPUs (AMD EPYC).", "Together these used 63 vCPU-minutes."]}}